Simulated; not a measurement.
{"formula": "Ti4FeRu", "space_group": "Amm2", "property": "a calculation that gave no result", "of": {"calculation": "a calculation of field gradients", "settings": {"element": "Ti", "spin_orbit": false}}, "method": {"name": "a calculation of field gradients, for the crystal as relaxed in r²SCAN", "program": "dft"}, "notes": ["The remaining notes are on the crystal's structure and ground state.", "r²SCAN puts the magnetic metals Cr, Fe and Co too low in energy beside many of their compounds, so one that has been made can seem unstable, most of all where that element is among its competing phases.", "r²SCAN can give a metal moments that are too large, or that the real one lacks, and can choose the wrong order."], "caution": "The crystal's structure or ground state is in some doubt; see the notes after the results.", "structure": {"cell": {"a": 4.393, "b": 3.075, "c": 13.169}, "sites": [["Ti", "2a", 0, 0, 0], ["Ti", "2a", 0, 0, 0.3075], ["Ti", "2b", 0.5, 0, 0.1502], ["Ti", "2b", 0.5, 0, 0.4663], ["Fe", "2a", 0, 0, 0.6505], ["Ru", "2b", 0.5, 0, 0.81]], "relaxed_in": "r²SCAN", "starting_structure": "a calculated one from the Open Quantum Materials Database"}, "ground_state": {"method": "r²SCAN", "program": "dft", "energy_above_hull_meV_per_atom": 28, "magnetic_order": "antiferromagnetic", "kind_of_order_is_decided_in_this_method": false}, "notes_on_the_results": {"notes": ["The electrons settled in another state when they were calculated again.", "The remaining notes are on the crystal's structure and ground state.", "The magnetic order is undecided, since the lowest states are too close to rank with confidence."]}, "run_times": {"this_calculation": ["r²SCAN single point with electric field gradients, 3 runs (12 atoms, 1,056 k-points, spin-polarised): 2.3 to 5.7 min each on 16 vCPUs (AMD EPYC), summing to 11 min."]}}